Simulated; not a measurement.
{"formula": "YFe2BC", "space_group": "Cmcm", "property": "plasma frequency and Fermi velocity", "method": {"name": "r²SCAN", "program": "The DFT code and BoltzTraP2 26.3.1", "known_error": "In our tests on 28 metals, its plasma frequencies missed the measured ones by 13% in the median and were mostly too high, most of all in the magnets Fe and FeSn, at 1.7 and 2.6 times the measured."}, "notes": ["BoltzTraP2 interpolated the bands from 408 irreducible k-points. The sums over the Fermi surface are at 300 K, without spin–orbit coupling. The plasma frequency is Drude's, unscreened. All electrons are taken to have one mean free path λ, which isn't calculated. Correlations that make electrons heavier are left out.", "These are the figures of the magnetic order that is given, and can change much with that order.", "The remaining notes are on the crystal's structure and ground state.", "r²SCAN puts the magnetic metals Cr, Fe and Co too low in energy beside many of their compounds, so one that has been made can seem unstable, most of all where that element is among its competing phases.", "r²SCAN can give a metal moments that are too large, or that the real one lacks, and can choose the wrong order."], "structure": {"cell": {"a": 3.454, "b": 10.21, "c": 6.761}, "sites": [["Y", "4c", 0, 0.4565, 0.25], ["Fe", "8f", 0, 0.1754, 0.0627], ["B", "4c", 0, 0.732, 0.25], ["C", "4a", 0, 0, 0]], "relaxed_in": "r²SCAN", "starting_structure": "a calculated one from the Alexandria database"}, "values": {"plasma_frequency_eV": 2.52, "rms_fermi_velocity_1e5_m_per_s": 3.23, "resistivity_times_mean_free_path_1e-16_ohm_m2": 27.1, "lowest_plasma_frequency_eV": 1.36, "highest_plasma_frequency_eV": 2.95, "resistivity_times_mean_free_path_along_best_axis_1e-16_ohm_m2": 20.4, "resistivity_times_mean_free_path_along_worst_axis_1e-16_ohm_m2": 77.6}, "ground_state": {"method": "r²SCAN", "program": "dft", "energy_above_hull_meV_per_atom": 101, "magnetic_order": "antiferromagnetic"}, "notes_on_the_results": {"notes": ["The plasma frequency is 2.95 eV along c, 2.91 along a and 1.36 along b, with a root mean square of 2.52. On their own k-mesh, these sums have 0.28 states per eV and atom at the Fermi level.", "The resistivity times λ is 20.4 × 10⁻¹⁶ Ω m² along c, 20.5 along a and 77.6 along b, with a harmonic mean of 27.1."]}, "run_times": {"this_property": ["r²SCAN single point with band energies, 5 runs (20 atoms, 384 k-points, spin-polarised): from 26 s (bands at 66 k-points) to 50 s (bands at 408 k-points) on 16 vCPUs (AMD EPYC), summing to 3.5 min.", "BoltzTraP2, band interpolation and Boltzmann transport, 3 runs (20 atoms, 16 bands): from 4 s (66 irreducible k-points) to 4 s (408 irreducible k-points) on 4 vCPUs (AMD EPYC), summing to 12 s.", "Together these used 56 vCPU-minutes."]}}